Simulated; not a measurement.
{"formula": "Y2GeO5", "space_group": "P2_1/c", "property": "lattice thermal conductivity", "of": {"temperature_K": 300}, "method": {"name": "the phonons' Boltzmann equation with three-phonon, four-phonon and isotope scattering, and wave-like tunnelling between branches, on forces from r²SCAN", "program": "The DFT code, phono3py 4.13 and FourPhonon 1.3, with our own scripts for the force constants", "known_error": "In our test of r²SCAN near 300 K on 44 crystals that are bonded in three dimensions, it lay typically 13% above single crystals' measured values and 50% above polycrystals', and one in ten was off by a factor of 2."}, "notes": ["The crystal is taken as perfectly ordered, and any mixing of its elements on one kind of site, as in a solid solution, would usually lower the conductivity, and greatly if their masses differ widely.", "The conductivity is a mean over directions, for the perfect lattice as it is at 0 K, whether or not that survives to this temperature.", "The force constants were fitted to the forces in 70 randomly displaced supercells, with Born charges found by perturbation theory with r²SCAN.", "The strongest bonds set the cubic forces' share, which says little of a loosely held atom.", "The carriers' medians are weighted by the heat that each mode carries, and that of the free path needn't be the product of the other two. These medians follow whichever modes still carry the heat, so more scattering can raise them.", "Branches are counted from the lowest at each wavevector.", "The phonons' mesh has 175 wavevectors, and a listed mode's share of the heat is that of all its equivalent wavevectors together. The modes nearest Γ also stand for the longer waves that the mesh misses, so their shares, and those of the lowest frequencies, depend on the mesh.", "Tunnelling between branches is in the conductivity, and is left out of the shares of the heat and of the medians.", "An element's sites are numbered in the order in which the structure lists them.", "Wavevectors q are in the reciprocal axes of the conventional cell.", "The remaining notes are on the crystal's structure and ground state.", "The gap in r²SCAN is typically 20 to 30% too narrow, by our tests."], "values": {"conductivity_W_per_m_K": 4.3, "conductivity_by_axis_W_per_m_K": {"a": 3.2, "b": 5.2, "c": 4.6}, "principal_conductivities_W_per_m_K": [3.1, 4.6, 5.2], "isotopically_pure_conductivity_W_per_m_K": 4.3, "conductivity_in_100_nm_grains_W_per_m_K": 3.0, "conductivity_by_axis_within_one_100_nm_grain_W_per_m_K": {"a": 2.3, "b": 3.7, "c": 3.2}, "frequency_below_which_heat_is_carried_in_100_nm_grains_cm-1": {"50%": 73, "90%": 200}, "percent_of_heat_by_the_lowest_three_branches_in_100_nm_grains": 66, "lattice_thermal_diffusivity_mm2_per_s": 1.8, "isochoric_heat_capacity_MJ_per_m3_K": 2.36, "heat_carriers": {"median_free_path_nm": 38, "median_speed_km_per_s": 3.3, "median_lifetime_ps": 8.9, "percent_of_heat_capacity_that_carries_half_the_heat": 0.57}, "frequency_below_which_heat_is_carried_cm-1": {"50%": 60, "90%": 164}, "percent_of_heat_by_frequency_cm-1": {"0 to 25": 4, "25 to 50": 34, "50 to 75": 25, "75 to 100": 17, "100 to 125": 4, "125 to 150": 3, "150 to 175": 3, "175 to 200": 2, "200 to 225": 1, "225 to 250": 1, "over 250": 5}, "percent_of_heat_by_branch": {"1": 29, "2": 30, "3": 17, "4": 4, "5": 2, "6": 1, "7 to 96": 17}, "modes_that_carry_the_most_heat": [{"branch": 3, "at": "q = (0, 1/5, 0)", "equivalent_wavevectors": 2, "frequency_cm-1": 68, "speed_km_per_s": 6.5, "lifetime_ps": 14, "percent_of_heat": 3.9}, {"branch": 2, "at": "q = (0, 1/5, 0)", "equivalent_wavevectors": 2, "frequency_cm-1": 35, "speed_km_per_s": 3.5, "lifetime_ps": 44, "percent_of_heat": 3.6}, {"branch": 2, "at": "q = (0, 0, 1/7)", "equivalent_wavevectors": 2, "frequency_cm-1": 25, "speed_km_per_s": 3.5, "lifetime_ps": 58, "percent_of_heat": 3.2}, {"branch": 1, "at": "q = (0, 0, 1/7)", "equivalent_wavevectors": 2, "frequency_cm-1": 17, "speed_km_per_s": 3.2, "lifetime_ps": 69, "percent_of_heat": 3.1}, {"branch": 1, "at": "q = (1/5, 0, −1/7)", "equivalent_wavevectors": 2, "frequency_cm-1": 34, "speed_km_per_s": 3.6, "lifetime_ps": 48, "percent_of_heat": 2.8}, {"branch": 1, "at": "q = (0, 1/5, 1/7)", "equivalent_wavevectors": 4, "frequency_cm-1": 38, "speed_km_per_s": 3.5, "lifetime_ps": 22, "percent_of_heat": 2.8}, {"branch": 2, "at": "q = (1/5, 0, 0)", "equivalent_wavevectors": 2, "frequency_cm-1": 25, "speed_km_per_s": 3.4, "lifetime_ps": 50, "percent_of_heat": 2.7}, {"branch": 3, "at": "q = (0, 1/5, 1/7)", "equivalent_wavevectors": 4, "frequency_cm-1": 79, "speed_km_per_s": 5.8, "lifetime_ps": 7.5, "percent_of_heat": 2.5}], "heat_capacity_weighted_anharmonic_linewidth_percent_of_frequency": 2.0, "cubic_forces_at_classical_thermal_displacements_percent_of_harmonic": 15, "four_phonon_percent_of_heat_carrying_phonons_scattering": 6, "tunnelling_percent_of_conductivity": 12}, "structure": {"cell": {"a": 9.33, "b": 6.914, "c": 6.77, "beta": 99.67}, "sites": [["Y", "4e", 0.0303, 0.1193, 0.2299], ["Y", "4e", 0.3496, 0.142, 0.9911], ["Ge", "4e", 0.2993, 0.6009, 0.9911], ["O", "4e", 0.105, 0.1206, 0.918], ["O", "4e", 0.1092, 0.6462, 0.9743], ["O", "4e", 0.2817, 0.0673, 0.2877], ["O", "4e", 0.3617, 0.0717, 0.6724], ["O", "4e", 0.4017, 0.691, 0.4921]], "relaxed_in": "r²SCAN", "starting_structure": "a calculated one from the Alexandria database"}, "ground_state": {"method": "r²SCAN", "program": "dft", "energy_above_hull_meV_per_atom": 0, "magnetic_order": "none"}, "notes_on_the_results": {"notes": ["The direction of the lowest principal value lies 5° from the normal to b and c.", "The conductivity would be 6% higher without four-phonon scattering, and unchanged in the relaxation-time approximation.", "Our own correction for the longest sound waves, which phono3py's mesh samples poorly, gives 17% of the conductivity.", "The grains' walls are taken to scatter every phonon. The conductivity in grains includes 0.54 W/(m K) of tunnelling, which was calculated again with the walls' scattering added to the modes' widths. The values by axis within one grain include tunnelling.", "Tunnelling isn't calculated again for the mean values without four-phonon scattering and with one isotope of each element, but is held at 0.54 W/(m K).", "By the fitted force constants, the lowest optical mode at Γ is 76 cm⁻¹, moving the atoms mostly along c, with 52% of its kinetic energy on Y (51% on Y2), 29% on Ge and 19% on O; and the lowest mode of the waves that double the cell, at q = (1/2, 0, 0), is 23 cm⁻¹, moving the atoms mostly along c, with 58% of its kinetic energy on Y (29% on Y2 and 29% on Y1), 21% on Ge and 21% on O. Under 40 cm⁻¹ the fit can be off by tens of cm⁻¹, and can hide a weak instability. A mode can be low because its atoms are heavy, so these shares needn't show which atom is held most loosely.", "A separate calculation of its harmonic spectrum, by frozen waves, found no imaginary mode at its own wavevectors."]}, "run_times": {"this_property": ["Drawing of randomly displaced supercells: 4 s on 4 vCPUs (Intel Xeon).", "r²SCAN single point, 74 runs: from 11 s (96 atoms, 4 k-points) to 44 s (160 atoms, 6 k-points) on 16 vCPUs (AMD EPYC), summing to 25 min.", "r²SCAN DFPT permittivity and Born charges with their ground state (32 atoms, 24 k-points, further k-points of its own for the field's response): 27 s on 16 vCPUs (AMD EPYC).", "phono3py and FourPhonon, phonon Boltzmann transport with three-phonon scattering and randomly sampled four-phonon processes, after a fit of force constants to given forces (32 atoms, 175 three-phonon q-points): 12 min on 16 vCPUs (AMD EPYC).", "Together these used 10 vCPU-hours."]}}